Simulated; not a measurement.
{"formula": "Sr2PbCdCl8", "space_group": "P2/m", "property": "Bader charges", "method": {"name": "r²SCAN+rVV10, with Bader's analysis of the density", "program": "our DFT code", "known_error": "In our tests on over 100 crystals, our DFT code's and VASP's mean charges of an element differed by 0.01 e in the median, and by about 0.3 e at most, in perchlorates, where our DFT code's match a calculation with all the electrons."}, "notes": ["Sites are numbered by element in the order of the structure's list, and are given only where an element's atoms differ by 0.05 e or more.", "A Bader charge is not an oxidation state: in a salt it's usually smaller, and in an alloy it also counts how the atoms share the space.", "Our own script averages the atoms' charges, and gives any maximum of the density on a bond between two like atoms of a non-metal or metalloid to those atoms.", "The values leave out spin–orbit coupling.", "The remaining notes are on the crystal's structure and ground state.", "Without spin–orbit coupling, the gap in r²SCAN+rVV10 of a halide of Tl or Pb is typically about 10% too narrow.", "With spin–orbit coupling a gap in r²SCAN+rVV10 is usually too narrow, so it needn't be nearer the real one than the gap without."], "structure": {"cell": {"a": 6.376, "b": 8.621, "c": 6.487, "beta": 90.48}, "sites": [["Sr", "2i", 0, 0.258, 0], ["Pb", "1g", 0.5, 0, 0.5], ["Cd", "1h", 0.5, 0.5, 0.5], ["Cl", "2m", 0.2478, 0, 0.136], ["Cl", "2n", 0.2619, 0.5, 0.1647], ["Cl", "4o", 0.2656, 0.2698, 0.6409]], "relaxed_in": "r²SCAN+rVV10", "starting_structure": "a calculated one from the Alexandria database"}, "values": {"mean_charges_e": {"Sr": 1.63, "Pb": 1.36, "Cd": 1.26, "Cl": -0.74}, "charges_of_unlike_sites_e": {"Cl1": -0.77, "Cl2": -0.75, "Cl3": -0.71}, "mean_basin_volumes_Å3": {"Sr": 18.8, "Pb": 24.7, "Cd": 16.2, "Cl": 34.1}}, "ground_state": {"method": "r²SCAN+rVV10", "program": "our DFT code", "energy_above_hull_meV_per_atom": 72, "magnetic_order": "none"}, "run_times": {"this_property": ["Our DFT code, r²SCAN+rVV10 single point with Bader charges (12 atoms, 96 k-points): 16 s on 16 vCPUs (Intel Xeon)."]}}